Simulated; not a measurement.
{"formula": "K2ThSeS2", "space_group": "C2/m", "property": "refractive index and optical absorption", "method": {"name": "r²SCAN+rVV10 by independent particles, moved to HSE06's gap, without excitons, local fields, phonons or spin–orbit coupling", "program": "dft", "known_error": "In our tests on 54 crystals with direct gaps over 1.2 eV, it missed the refractive index measured below the gap by 3% on average, while Abbe numbers were about a quarter too high, and absorption near the edge was often only half the measured."}, "notes": ["The onsets share the error of HSE06's gap. In our tests on 150 semiconductors to which it gave 1 to 4 eV, HSE06 missed the measured gap by 0.3 eV on average, and was up to about 1 eV too narrow in ionic ones.", "Coordinates of k are in the reciprocal axes of the conventional cell.", "The remaining notes are on the crystal's structure and ground state.", "The gap in r²SCAN+rVV10 is typically 20 to 30% too narrow, by our tests."], "caution": "Some of these results are doubtful; see the notes after them.", "structure": {"cell": {"a": 7.461, "b": 12.997, "c": 7.827, "beta": 109.2}, "sites": [["K", "2a", 0, 0, 0], ["K", "2d", 0, 0.5, 0.5], ["K", "4g", 0, 0.3378, 0], ["Th", "4h", 0, 0.1721, 0.5], ["Se", "4i", 0.2124, 0, 0.7196], ["S", "8j", 0.2424, 0.1845, 0.291]], "relaxed_in": "r²SCAN+rVV10", "starting_structure": "a calculated one, made by putting other elements into a structure from the Materials Project or the Crystallography Open Database and relaxing it with the learned potential PET-OMat"}, "values": {"refractive_index_at_long_wavelengths": 2.12, "electronic_permittivity": 4.51, "refractive_index_at_589_nm": 2.22, "refractive_index_at_589_nm_by_polarisation": {"at 8° from c": 2.15, "nearly perpendicular to the bc plane": 2.25, "along b": 2.26}, "birefringence_at_long_wavelengths": 0.087, "birefringence_at_589_nm": 0.111, "abbe_number": 15, "onset_of_direct_absorption_at_1_per_μm_eV": 3.81, "onset_above_band_gap_eV": 0.15, "onset_of_direct_absorption_at_10_per_μm_eV": 4.08, "direct_absorption_at_589_nm_per_μm": 0, "efficiency_of_an_ideal_solar_cell_0.5_μm_thick_by_direct_absorption_percent": 0.3}, "ground_state": {"method": "r²SCAN+rVV10", "program": "dft", "energy_above_hull_meV_per_atom": 6, "magnetic_order": "none"}, "notes_on_the_results": {"notes": ["Every transition is moved up by 0.54 eV, which makes the least direct gap 3.74 eV, as in HSE06. The band gap in HSE06 is 3.66 eV, and without phonons nothing is absorbed between the two.", "The transition across r²SCAN+rVV10's least direct gap, at the zone-boundary point k = (0, 1, 0), is weak: its Kane energy 2|p|²/m is 0.26 eV, as a mean over polarisations. The first transition at that point whose mean Kane energy is 1 eV or more lies 0.33 eV higher.", "Some polarisation reaches 1 per μm at 3.79 eV, and at 3.95 eV all of them do, a spread of 0.16 eV. The first polarisation lies along b and the last at 18° from a, 90° apart.", "Up to 11 eV, the mean ε₂, smoothed by 0.1 eV, has peaks of 6.3 at 5.1 eV and 5.1 at 7.8 eV.", "Spin–orbit coupling, which is left out, narrows the least direct gap by 0.05 eV, and may move the onsets by as much."]}, "run_times": {"this_property": ["HSE06 single point with band energies (12 atoms, 20 k-points, bands at 3 k-points): 10 s on 16 vCPUs (AMD EPYC).", "r²SCAN+rVV10 single point with independent-particle optics (12 atoms, 60 k-points, 30-point k-mesh for the optics, 146 bands, k·p interpolation between the k-points): 2.1 min on 4 vCPUs (Intel Xeon).", "r²SCAN+rVV10 single point with independent-particle optics (12 atoms, 60 k-points, 1 k-point for the optics, 51 empty bands): 49 s on 4 vCPUs (Intel Xeon).", "Together these used 14 vCPU-minutes."]}}